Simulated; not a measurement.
{"formula": "LaTa3O9", "space_group": "C2/m", "property": "point defect", "of": {"defect": "Nd on La's site"}, "method": {"name": "r²SCAN supercell at one k-point, searched from several starting structures in PBEsol, corrected for its size, and set against HSE06's band edges, with the 4f electrons of Nd held in the core, as many as Nd³⁺ has", "program": "VASP 6.6.1, with our DFT code for the band edges and the permittivity, and pydefect 0.10.1 for the correction", "known_error": "This sort of defect wasn't checked systematically, but donors' levels deeper than 0.1 eV were 0.4 eV from measured ones on average, and anion vacancies' 0.6 eV; any level at which the 4f shell of Nd gains or loses an electron is missing, and so is any charge that needs one; formation energies were 0.5 eV off for Schottky and Frenkel pairs, nearly all in halides, and a like calculation of neutral oxygen vacancies was 0.8 eV off."}, "notes": ["Charges from +2 to −2 were calculated, in a supercell of 78 atoms whose images lie 9.7 Å apart. There, at one mean-value k-point, away from Γ, VASP relaxed 17 defect structures with PBEsol, and then, with r²SCAN, the best at each charge that the defect held. A relaxation stops, often at its first step in the second functional, once it is predicted to gain under 4 meV more in the first or 8 meV in the second, and that gain is counted. One that runs out of steps may have up to 50 meV left. The size correction (after Kumagai and Oba) uses a static permittivity of 58 to 131 by axis.", "The band edges are HSE06's, by our DFT code, 3.8 eV apart. Aligned by the mean electrostatic potential, HSE06's valence-band top lies 0.70 eV below r²SCAN's, and its conduction-band bottom 0.26 eV above r²SCAN's, whose gap is 2.83 eV with the supercell's settings. These values leave out spin–orbit coupling, which narrows the ground state's gap by 0.05 eV. Unless it is said below, a deep level stays put while those edges move, so its depth changes by that edge's shift.", "An electron that might trap itself beside it wasn't sought. This Nd has no valence electron left to give once the defect's charge is 0, so at +2 the further holes are on the host's atoms. Only the nearest neighbours are listed, so longer bonds may be left out.", "The remaining notes are on the crystal's structure and ground state.", "The gap in r²SCAN is typically 20 to 30% too narrow, by our tests."], "caution": "Some of these results are doubtful; see the notes after them.", "structure": {"cell": {"a": 16.651, "b": 5.541, "c": 9.689, "beta": 125.02}, "sites": [["La", "4i", 0.1681, 0, 0.0008], ["Ta", "4i", 0.0846, 0, 0.2518], ["Ta", "4i", 0.2473, 0, 0.734], ["Ta", "4i", 0.424, 0, 0.26], ["O", "2a", 0, 0, 0], ["O", "2d", 0, 0.5, 0.5], ["O", "4i", 0.1656, 0, 0.4963], ["O", "4i", 0.3248, 0, 0.0004], ["O", "8j", 0.0091, 0.2406, 0.7673], ["O", "8j", 0.165, 0.2412, 0.233], ["O", "8j", 0.1734, 0.2495, 0.7703]], "relaxed_in": "r²SCAN", "starting_structure": "a calculated one from the Materials Project"}, "values": {"stable_charges": null, "transition_levels": null, "formation_energy_with_fermi_level_at_valence_band_top_eV": null, "formation_energy_with_fermi_level_in_mid_gap_eV": null}, "ground_state": {"method": "r²SCAN", "program": "our DFT code", "energy_above_hull_meV_per_atom": 16, "magnetic_order": "none"}, "notes_on_the_results": {"notes": ["The defect's levels aren't settled, since at a charge of +1 a run didn't finish or didn't settle.", "The study goes on without counting those runs of the defect, so none of the numbers below is settled. As the Fermi level rises through the gap, the defect's charge goes from +2 to +1, then 0. (+2/+1) isn't settled: it comes out 0.37 eV above the valence-band top and 3.42 eV below the conduction-band bottom, but would move towards the trapped hole's level by as much as that one is too deep. The crossing (+2/0) doesn't depend on that, and lies 0.60 eV above the valence-band top. (+1/0) lies 0.83 eV above the valence-band top and 2.96 eV below the conduction-band bottom: its hole traps itself on a single O (one with 1 La, 1 Nd and 2 Ta neighbours). That comes from the closed shell's own orbital, counted from the band edge, which avoids the self-interaction that spreads such a carrier. This level moves with that edge, so HSE06's shift is no part of its depth. This study doesn't try the perfect crystal, which may trap a hole as deeply by itself.", "At a charge of 0, it has 12 O at 2.54 to 3.05 Å, where La had 12 O at 2.61 to 2.79 Å. At a charge of +2, it has 12 O at 2.39 to 2.90 Å, where La had 12 O at 2.61 to 2.79 Å, and one O atom has moved 1.2 Å off its site, and two O have formed a bond of 1.52 Å. At a charge of +1 the defect has the trapped hole. 73% of its orbital is on one O. The O's 2 bonds to Ta, of 1.99 Å, lengthen by 0.16 Å, its bond to La, of 2.66 Å, lengthens by 0.08 Å, and its bond to Nd, of 2.97 Å, shortens by 0.18 Å.", "Formation energy, not settled: 0.26 eV with the Fermi level in mid-gap (−0.95 eV at the valence-band top and 0.26 eV at the conduction-band bottom), under the conditions of growth that favour the defect most, with chemical potentials, counted from the elements at 0 K, of −8.42 eV for Nd and −8.54 eV for La, in equilibrium with solid LaTa₇O₁₉ from the Materials Project, solid LaTaO₄ from the Materials Project and solid NdTa₃O₉ from the Materials Project. Where the energy is below zero, the defect would form until it had moved the Fermi level. These energies put the crystal 8 meV per atom above its competing phases of other formulas, which is within the functional's error, so it is taken as level with them, which narrows the chemical potentials' range or fixes them.", "At a charge of +1 the defect can capture an electron from the conduction-band bottom, which frees 2.96 eV. Its luminescence isn't settled, since its levels aren't, so these numbers are only for information. The atoms then move, by 4.4 amu^½ Å in mass-weighted distance, and give 1.17 eV to phonons, so the emission peaks at 1.79 eV. Of that relaxation, 0.31 eV is the correction for the cell's size, mostly for the ions' polarisation beyond it. The motion and its forces are only those within the cell. By the forces that set off that motion, the phonons' mean energy is 57 meV, and so the Huang–Rhys factor is 21. That makes the band 0.61 eV wide at half its height in the cold, and 0.68 eV at 300 K. The two states' parabolas cross 0.68 eV up, which is the classical barrier to capture without light. Any error in HSE06's gap passes into these energies.", "At a charge of +1 at least one starting structure didn't settle, or rearranged the whole cell, and is left out. The 4f electrons of Nd are held in the core, so any band edge, level or trapping that they would bring is left out.", "The remaining notes are on the crystal's structure and ground state.", "The crystal lies 16 meV per atom above another structure of this formula, one built by analogy with a form of PrTa₃O₉, in space group P2_1/m.", "Another structure of this formula, a measured one (COD 1540895) in space group Pnma, lies 12 meV per atom below the crystal."]}, "run_times": {"this_property": ["Our DFT code, r²SCAN single point (26 atoms, 36 k-points): 16 s on 4 vCPUs (AMD EPYC).", "Our DFT code, HSE06 single point with band energies (26 atoms, 36 k-points, bands at 4 k-points): 4.8 min on 16 vCPUs (AMD EPYC).", "Our DFT code, r²SCAN single point with band energies (26 atoms, 72 k-points, bands at 4 k-points): 10 s on 16 vCPUs (AMD EPYC).", "Our DFT code, r²SCAN DFPT Γ-point phonons, permittivity and Born charges with their ground state (26 atoms, 36 k-points, further k-points of its own for the field's response): 1.9 min on 16 vCPUs (AMD EPYC).", "Our DFT code, r²SCAN DFPT Γ-point phonons with their ground state (26 atoms, 108 k-points): 2.4 min on 16 vCPUs (AMD EPYC).", "pydefect, finite-size charge corrections, 20 runs: 2 to 5 s each on 4 vCPUs (AMD EPYC), summing to 54 s.", "Its runs, timed or not, include those on the perfect crystal, and any on an element, but not those behind its hull of competing phases."]}}